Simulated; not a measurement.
{"formula": "CaAcAsH2", "space_group": "Cmcm", "property": "effective masses", "method": {"name": "r²SCAN without spin–orbit coupling or phonons, as the bare bands' conductivity masses, averaged over each edge's carriers at 300 K", "program": "The DFT code and BoltzTraP2 26.3.1", "known_error": "In our tests against HSE06 with spin–orbit coupling, r²SCAN's mean masses were 8% off for the electrons of 12 semiconductors and 13% off for the holes of nine, which were mostly too light."}, "notes": ["A carrier's mass is the harmonic mean over directions.", "The distance to the next band is the least at one k-point, among the states within 0.1 eV of the edge.", "Coordinates of k are in the reciprocal axes of the conventional cell."], "values": {"electron_mass_mₑ": 0.35, "electron_masses_by_direction_mₑ": {"along b": 0.25, "along a": 0.44, "along c": 0.44}, "electron_density_of_states_mass_mₑ": 0.57, "effective_density_of_conduction_states_at_300_K_per_cm3": 1.1e+19, "conduction_bottom_at": "near k = (0.44, 1, 0)", "distance_to_the_next_conduction_band_eV": 0.55, "hole_mass_mₑ": 0.29, "hole_masses_by_direction_mₑ": {"along c": 0.13, "along b": 0.76, "along a": 0.78}, "hole_density_of_states_mass_mₑ": 0.41, "effective_density_of_valence_states_at_300_K_per_cm3": 6.6e+18, "valence_top_at": "zone-boundary point k = (0, 1, 0)", "distance_to_the_next_valence_band_eV": 0.6}, "structure": {"cell": {"a": 4.202, "b": 12.181, "c": 7.647}, "sites": [["Ca", "4a", 0, 0, 0], ["Ac", "4c", 0, 0.2683, 0.25], ["As", "4c", 0, 0.5643, 0.25], ["H", "8f", 0, 0.1839, 0.5686]], "relaxed_in": "r²SCAN", "starting_structure": "a calculated one from the Alexandria database"}, "ground_state": {"method": "r²SCAN", "program": "dft", "energy_above_hull_meV_per_atom": 15, "magnetic_order": "none"}, "notes_on_the_results": {"notes": ["The remaining notes are on the crystal's structure and ground state.", "At its size, the gap in r²SCAN is typically 20 to 40% too narrow, by our tests, and can be under half the real one."]}, "run_times": {"this_property": ["r²SCAN single point with band energies (10 atoms, 120 k-points, bands at 60 k-points): 17 s on 4 vCPUs (AMD EPYC).", "r²SCAN single point with band energies, 5 runs (10 atoms, 120 k-points): from 6 s (bands at 245 k-points) to 26 s (bands at 320 k-points) on 16 vCPUs, summing to 55 s.", "BoltzTraP2, band interpolation and Boltzmann transport (10 atoms, 3 bands, 754 irreducible k-points): 29 s on 4 vCPUs (AMD EPYC).", "Together these used 18 vCPU-minutes."]}}